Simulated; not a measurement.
{"formula": "Ba2Yb(BO3)2Cl", "space_group": "P2_1/m", "property": "surface energy and band edges", "of": {"face": "(1 0 1)", "termination": "Cl, with 2 O at 0.24 Å beneath it as cut"}, "method": {"name": "r²SCAN on a slab", "program": "dft", "known_error": "Magnets with a gap are untested, and on ten faces of other crystals ionisation energies were on average 0.8 eV too low in r²SCAN and 0.4 eV off in HSE06, and up to 1.7 and 1.1 too low."}, "notes": ["The slab was started in the crystal's magnetic order, and no other was tried at the face.", "Its f electrons can settle in other orbitals than the crystal's, which isn't checked directly. In our tests that moved a metal's surface energy by about 0.1 J/m², and made an oxide's far too high.", "The band edges are the crystal's own, and leave out the face's states in the gap.", "The moments are sizes, for each element's outermost atoms, however deep those lie. Each is within a sphere whose radius is about 0.4 of its atom's shortest bond, so a change in that bond at the face changes the value by that alone.", "The cut breaks 8.4 Ba–Cl (3.17 to 3.52 Å), 5.6 Yb–O (2.37 Å) and 2.8 Ba–O (2.82 Å) bonds per nm², for the two new faces together.", "The slab's atoms weren't shaken in DFT, so any distortion that orders the orbitals at the face may have been missed. In our tests with a U on six faces whose ions have a choice of orbitals, shaking lowered two surface energies, by 12 and 23%.", "The slab is bare and stoichiometric. A learned potential (PET-OMat) chose its cut and starting positions, from which r²SCAN relaxed it, with its middle held. A reconstruction may have been missed.", "The remaining notes are on the crystal's structure and ground state.", "r²SCAN binds trivalent Yb too weakly, by about 0.6 eV for each Yb atom beyond its usual error, and divalent YbCl₂ by 0.4, in our tests against measurement. It also puts Yb's filled 4f levels too high, which narrows the gap of a compound of divalent Yb or closes it.", "Beside the open 4f shell of trivalent Ce, Eu or Yb, the gap in r²SCAN usually opens at the 4f levels, and was 4 to 8 times too narrow in our tests on five oxides.", "With spin–orbit coupling a gap in r²SCAN is usually too narrow, so it needn't be nearer the real one than the gap without.", "r²SCAN can choose the wrong magnetic order, or give one to a crystal that really has none."], "caution": "Some of these results are doubtful; see the notes after them.", "values": {"surface_energy_J_per_m2": 0.54, "ionisation_energy_eV": 6.07, "electron_affinity_eV": 5.14, "gap_at_face_eV": 0.68, "filled_surface_states_above_valence_top_eV": 0.25, "tensile_surface_stress_averaged_over_directions_N_per_m": 0.3, "outer_atoms_move_out_from_slab_middle_A": {"Cl": 0.24}, "moment_within_spheres_of_topmost_atoms_μB": {"Yb": 0.92}, "their_moment_within_spheres_in_the_crystal_μB": {"Yb": 0.93}}, "structure": {"cell": {"a": 6.399, "b": 5.275, "c": 11.246, "beta": 96.25}, "sites": [["Ba", "2e", 0.0915, 0.25, 0.2042], ["Ba", "2e", 0.3441, 0.25, 0.5767], ["Yb", "2e", 0.3477, 0.25, 0.9145], ["B", "2e", 0.6231, 0.25, 0.2715], ["B", "2e", 0.7885, 0.25, 0.9287], ["O", "2e", 0.4769, 0.25, 0.3522], ["O", "2e", 0.9938, 0.25, 0.91], ["O", "4f", 0.2917, 0.5263, 0.7657], ["O", "4f", 0.3276, 0.5297, 0.0653], ["Cl", "2e", 0.8517, 0.25, 0.5873]], "relaxed_in": "r²SCAN", "starting_structure": "a measured one from the Crystallography Open Database", "slab": {"atoms": 72, "thickness_A": 15.9, "surface_cell": {"a": 5.27, "b": 13.53, "gamma": 90.0}}}, "ground_state": {"method": "r²SCAN", "program": "dft", "energy_above_hull_meV_per_atom": 0, "magnetic_order": "ferromagnetic", "kind_of_order_is_decided_in_this_method": false}, "notes_on_the_results": {"notes": ["Relaxing moves Cl atoms by up to 1.7 Å, so the values are of a face that has rearranged, and may no longer end as it was cut.", "A calculation of the band edges in HSE06 failed.", "The values leave out spin–orbit coupling, which takes the crystal's gap from 0.93 to 0.78 eV, and can move both band edges.", "The remaining notes are on the crystal's structure and ground state.", "The magnetic order is undecided, since the lowest states are too close to rank with confidence.", "The gap depends on the order: in r²SCAN and on the same k-points, another state, with opposed spins and no net moment, has a gap that is 0.15 eV wider."]}, "run_times": {"this_property": ["The learned potential PET-OMat, first guess at the structure, which DFT may not use (24 atoms): 19 s on 4 vCPUs (AMD EPYC).", "The learned potential PET-OMat, screening and relaxations of candidate slabs, 3 runs (at most 96 atoms): from 4.2 min (1 face) to 18 min (13 faces) on 16 vCPUs (AMD EPYC), summing to 27 min.", "r²SCAN relaxation in a fixed cell, 8 runs (spin-polarised, cell with vacuum): from 36 s (24 atoms, 20 k-points, 6 steps) to 2.6 min (72 atoms, 10 k-points, 8 steps) on 16 vCPUs (AMD EPYC), summing to 14 min.", "r²SCAN single point, 14 runs (spin-polarised): from 14 s (24 atoms, 12 k-points, cell with vacuum) to 2.9 min (72 atoms, 18 k-points, cell with vacuum) on 16 vCPUs (AMD EPYC), summing to 15 min.", "r²SCAN single point with band energies, 5 runs (spin-polarised): from 21 s (24 atoms, 64 k-points, bands at 1 k-point) to 4.9 min (72 atoms, 18 k-points, bands at 18 k-points, cell with vacuum) on 16 vCPUs (AMD EPYC), summing to 12 min.", "r²SCAN single point with band energies (24 atoms, 24 k-points, bands at 1 k-point, spin-polarised): 30 s on 4 vCPUs (AMD EPYC).", "HSE06 single point with band energies (24 atoms, 24 k-points, bands at 3 k-points, spin-polarised): 12 min on 16 vCPUs (AMD EPYC).", "HSE06 single point (24 atoms, 12 k-points, spin-polarised, cell with vacuum): 31 min on 16 vCPUs (AMD EPYC).", "HSE06 single point, unfinished, 2 runs (48 atoms, 8 k-points, spin-polarised, cell with vacuum): 5.0 to 6.7 h each on 16 vCPUs (AMD EPYC).", "HSE06 single point, with its SCF unconverged (48 atoms, 8 k-points, spin-polarised, cell with vacuum): 17 min on 16 vCPUs (AMD EPYC).", "Together these used 221 vCPU-hours.", "These runs were for 4 cuts of its faces together."]}}